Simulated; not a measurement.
{"formula": "GdScS3", "space_group": "Pnma", "property": "relaxed structure and ground state", "method": {"name": "PBE", "program": "dft", "in_general": "The crystal is relaxed with density functional theory in a plane-wave PAW code, using PBE, a GGA functional, with spin. DFT starts from a learned potential's guess (PET-MAD or PET-OMat) where that lies near the starting structure, and from the starting structure too where the guess goes far. A few collinear magnetic orders are tried wherever a moment survives, and the relaxation keeps the starting symmetry unless such an order lowers it. All this is at 0 K, for perfectly ordered crystals, without zero-point energy, spin–orbit coupling, a Hubbard U or long-range dispersion forces."}, "values": {"volume_Å3_per_atom": 21.69, "density_g_per_cm3": 4.57, "formation_energy_eV_per_atom": -2.02, "band_gap_eV": 1.24, "least_direct_gap_eV": 1.24, "magnetic_order": "antiferromagnetic", "net_spin_moment_μB_per_formula_unit": 0.0, "largest_atomic_spin_moment_μB": 6.89}, "structure": {"cell": {"a": 7.067, "b": 9.547, "c": 6.43}, "sites": [["Gd", "4c", 0.1001, 0.25, 0.4603], ["Sc", "4a", 0, 0, 0], ["S", "4c", 0.4551, 0.25, 0.6397], ["S", "8d", 0.1856, 0.5686, 0.6773]], "relaxed_in": "PBE", "starting_structure": "a measured one from the Crystallography Open Database", "before_relaxation": {"space_group": "Pnma", "cell": {"a": 7.036, "b": 9.457, "c": 6.383}, "sites": [["Gd", "4c", 0.0985, 0.25, 0.4626], ["Sc", "4a", 0, 0, 0], ["S", "4c", 0.4553, 0.25, 0.6385], ["S", "8d", 0.1849, 0.5669, 0.6752]]}}, "measured": ["Measured at an unlisted temperature: a = 7.036 Å, b = 9.457 Å and c = 6.383 Å (Jin et al., Journal of Solid State Chemistry 182, 1075, 2009; COD 1528608). The relaxed volume is 2.1% larger. In the measured cell, the relaxed fractional coordinates put every atom within 0.03 Å of its measured place."], "notes_on_the_results": {"notes": ["Relaxed GdScS₃: space group Pnma, 20 atoms in the primitive cell, 21.69 Å³ per atom, 4.57 g/cm³", "Neighbours: Gd has 8 S (6 at 2.76 to 2.93 and 2 at 3.40 Å) [1 more S at 3.99 Å]. Sc has 6 S (2 at 2.54, 2 at 2.57 and 2 at 2.58 Å) [ScS₆ octahedron]. S1 has 2 Sc at 2.57 Å and 2 Gd at 2.76 and 2.77 Å. S2 has 2 Sc at 2.54 and 2.58 Å and 3 Gd (1 at 2.80, 1 at 2.93 and 1 at 3.40 Å). The shortest Gd–Sc distance is 3.71 Å.", "Formation energy: −2.020 eV per atom, from hcp Gd (space group P6_3/mmc, antiferromagnetic in PBE, unlike the real metal), hcp Sc (space group P6_3/mmc) and orthorhombic S₈ (space group Fddd).", "Magnetism: undecided, since the lowest states are too close to rank with confidence. One has a net moment of 3.5 μB per formula unit, and the results here are for another, which is antiferromagnetic, with no net moment. Spins are opposed in all of the Gd–Gd pairs at 4.45 Å and in all at 5.00 Å. The spins form alternating (011) layers, 2.2 to 3.1 Å apart. The pairs that S bridges at over 140° are Gd–S–Gd at 6.13 Å (151°), all parallel. The moments within atomic spheres, whose radii are about 0.4 of each atom's shortest bond and so grow with it, are Gd ±6.89 μB.", "This is the lowest state found from 13 collinear starts. On the structure relaxed from parallel spins, rougher runs with fewer k-points give the states these energies in meV per Gd, by the share of Gd–Gd pairs that are opposed: all at 4.45 Å, half at 5.00 Å, all at 5.14 Å and half at 6.13 Å, −0.9; this order (all at 4.45 Å, all at 5.00 Å, all at 5.14 Å and none at 6.13 Å), −0.9; all at 4.45 Å, none at 5.00 Å, all at 5.14 Å and all at 6.13 Å, −0.9; none at 4.45 Å, all at 5.00 Å, none at 5.14 Å and all at 6.13 Å, −0.8; parallel, 0. With the full k-points, and relaxed only where that promised a gain, this state lies 0.8 meV per Gd below parallel spins. This order promised next to none, so its structure is the one to which the parallel start relaxed. The gap depends on the order: in PBE and on the same k-points, the other state, with a net moment of 3.5 μB per formula unit, has a gap that is 0.08 eV narrower. The list leaves out further states, from −0.7 up.", "Band gap (PBE): 1.24 eV, direct, at Γ."]}, "run_times": {"this_calculation": ["PBE single point, 16 runs (spin-polarised): from 22 s (20 atoms, 18 k-points, light settings) to 55 s (40 atoms, 8 k-points, light settings) on 4 vCPUs (Intel Xeon), summing to 8.9 min.", "PBE single point, 5 runs (spin-polarised): from 7 s (40 atoms, 9 k-points, light settings) to 84 s (20 atoms, 96 k-points) on 16 vCPUs, summing to 3.2 min.", "PBE relaxation (20 atoms, 24 k-points, spin-polarised, 6 steps): 14 s on 16 vCPUs (AMD EPYC).", "PBE single point with band energies, 2 runs (20 atoms, 96 k-points, spin-polarised): 22 s (bands at 15 k-points) and 2.2 min (bands at 57 k-points) on 16 vCPUs.", "Together these used 2.2 vCPU-hours."]}}